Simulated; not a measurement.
{"formula": "La4Ni2Au", "space_group": "Cc", "property": "orbital make-up of the electronic states", "method": {"name": "r²SCAN, with Löwdin's projections of the states", "program": "our DFT code", "known_error": "In our tests on 61 crystals, our DFT code and VASP agreed within 0.05 eV on a centre and 1 point on a share nine times in ten, but another choice of orbitals often changes a share by 10 to 60% of itself, and typically moves a centre by 0.1 eV, or by 0.3 for an early metal's d and 0.7 for a metal's p."}, "notes": ["Our DFT code projects the states on free atoms' orbitals, made orthogonal by Löwdin's method, and our own script averages over energy, so counts and shares are approximate.", "A shell's centre is the mean energy of the middle 80% of its filled states, over all its element's atoms, and its marks are the means around their 10% and 90% points. Its count includes its share of the bonds, so a formally empty shell has one too.", "Energies are from the Fermi level, and states are counted down to −12 eV, or −17 for La 5d. A shell may have gaps between its marks, so its centre is a mean and needn't be a level. Weight in a distant band can pull a mark far out, and the centre too.", "Densities of states are of both spins, and are converged to about 5%, except beside narrow peaks and in dips. Those at the Fermi level are averaged over about 0.1 eV, so beside a steep edge they take in its tail.", "The rest of the states lies in shells that aren't named, such as most elements' outer s, or in no orbital, as between the atoms. Most metals' empty p shells aren't projected on, so their neighbours' counts and shares take in part of that weight.", "The d shell of La is wide enough to take in part of the neighbours' states, so its weight in the filled states and at the Fermi level can be too high.", "The f shell of La is empty in the free atom, so its count is mixed in from other states, and its weight in the filled states and at the Fermi level depends much on the projection.", "These states are calculated without spin–orbit coupling, which would split Au 5d."], "structure": {"cell": {"a": 8.672, "b": 14.734, "c": 7.208, "beta": 127.05}, "sites": [["La", "4a", 0, 0.0295, 0], ["La", "4a", 0.0209, 0.4641, 0.8259], ["La", "4a", 0.0651, 0.2745, 0.1676], ["La", "4a", 0.2062, 0.1836, 0.7869], ["Ni", "4a", 0.2653, 0.0895, 0.4403], ["Ni", "4a", 0.3424, 0.3485, 0.1089], ["Au", "4a", 0.2693, 0.3694, 0.6752]], "relaxed_in": "r²SCAN", "starting_structure": "a calculated one from the Alexandria database"}, "values": {"filled_shells": {"La 5d": {"electrons_per_atom": 2.3, "centre_eV": -1.71, "lower_mark_eV": -4.2, "upper_mark_eV": -0.2}, "La 4f": {"electrons_per_atom": 0.2, "centre_eV": -1.52, "lower_mark_eV": -3.7, "upper_mark_eV": -0.2}, "Ni 3d": {"electrons_per_atom": 8.8, "centre_eV": -2.03, "lower_mark_eV": -2.4, "upper_mark_eV": -1.6}, "Au 5d": {"electrons_per_atom": 9.5, "centre_eV": -5.03, "lower_mark_eV": -5.2, "upper_mark_eV": -4.5}}, "states_at_the_fermi_level_per_eV_per_atom": 0.86, "mean_states_per_eV_per_atom_in_ranges_from_the_fermi_level": {"−1.5 to 0 eV": 0.67, "−0.3 to 0 eV": 0.87, "0 to 0.3 eV": 0.96, "0 to 1.5 eV": 1.17}, "shares_at_the_fermi_level_percent": {"La 5d": 66, "Ni 3d": 9, "La 4f": 7, "Au 5d": 1, "the rest": 17}, "states_at_the_fermi_level_per_eV_per_atom_of_its_element": {"La 5d": 1.0, "La 4f": 0.1, "Ni 3d": 0.27, "Au 5d": 0.074}}, "ground_state": {"method": "r²SCAN", "program": "our DFT code", "energy_above_hull_meV_per_atom": 37, "magnetic_order": "none"}, "notes_on_the_results": {"notes": ["Within 1.5 eV of the Fermi level the density of states, per eV and atom and averaged over about 0.1 eV, is highest (1.66) at +1.35 eV. Within 1.5 eV of the Fermi level it is lowest (0.089) at −1.45 eV."]}, "run_times": {"this_property": ["Our DFT code, r²SCAN single point with density of states (14 atoms, 6×6×6 k-mesh, 11×11×11 k-mesh for the density of states): 2.9 min on 16 vCPUs (AMD EPYC)."]}}